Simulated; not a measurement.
{"series": "The Pd–Ti system: Hall coefficients", "what_changes": "the structure, and the share of Ti where the formulas differ", "about": "These values are gathered from the members' own records, and the series may have further members that aren't given here. A pair of members is compared in the methods that have both. The methods disagree on it if two put it in opposite orders, each by more than any stated margin, and it's otherwise too close to tell if one is within that margin. Signs are counted likewise. A percentage is null where the mean size is within the margin. Agreement between methods doesn't show that they're right.", "quantities": [{"quantity": "the mean weak-field Hall coefficient at 295 K, for equal mean free paths, in 1e-10 m³/C", "methods_and_checks": ["Plane-wave PAW DFT, on perfect crystals at zero pressure, some of which may really be disordered, or stable only at another pressure or temperature. The main method is r²SCAN. Every method takes the main one's 0 K lattice. The transport is semiclassical, and the scattering isn't calculated: all states are assumed to have equal paths. The mean is a third of the Hall tensor's trace, and is negative for electrons. Our Hall coefficients missed their lab check, which was fixed beforehand for equal paths. In 15 nonmagnetic compounds at room temperature, two of them silicides and none an aluminide, the main method's differed from the measured ones by a median 59%, with one sign wrong, and 5 of 14 elements' signs were wrong too. For equal times the compounds' differed by 57%, with no sign wrong. With the phonons' own scattering they differed by 39%, with no sign wrong, in the 14 that gave a value. Most of the measurements are of films or were read off figures, and three doubtful ones were left out. Other studies of three of our worst misses, which we looked for only afterwards, differ from those used by up to tenfold and lie nearer to ours, so these figures may overstate our errors up to twofold."], "members": [{"member": "TiPd3 (P6_3/mmc)", "r²SCAN": 6.52, "PBEsol": 5.8, "LAK": 6.42, "HSE06": 8.44, "r²SCAN with spin–orbit coupling": 6.81}, {"member": "TiPd3 (Pm-3m)", "note": "The mean Hall coefficient's sign depends on the scattering: r²SCAN's for equal paths is the opposite of that for equal times and the phonons' own scattering in r²SCAN, PBEsol and RPBE, and so may be wrong.", "r²SCAN": -10.3, "PBEsol": -12.0, "LAK": -8.85, "HSE06": -12.1, "r²SCAN with spin–orbit coupling": -10.4}, {"member": "Ti3Pd5 (P4/mmm)", "note": "In HSE06 the program warned of a possible lower state, with a gap or unpaired spins, though true metals can get that warning too. None was searched for. Its lattice has imaginary harmonic phonons at 295 K in r²SCAN, of up to 5.5i meV. Whether the real crystal keeps this structure wasn't calculated. In r²SCAN the program warned that its phonons hadn't converged with their meshes. The mean Hall coefficient's sign depends on the scattering: r²SCAN's for equal paths is the opposite of that for equal times, and so may be wrong. In r²SCAN its bands' parts of the mean Hall coefficient for equal paths nearly cancel, so unequal scattering could change even its sign. In r²SCAN its ρλ differs 2.7-fold between directions, so a polycrystal's Hall coefficient can lie far from this mean.", "r²SCAN": 0.512, "PBEsol": 0.615, "LAK": 0.169, "HSE06": -0.072, "r²SCAN with spin–orbit coupling": 0.463}, {"member": "Ti2Pd3 (Cmcm)", "note": "In HSE06 the program warned of a possible lower state, with a gap or unpaired spins, though true metals can get that warning too. None was searched for. The mean Hall coefficient's sign depends on the scattering: r²SCAN's for equal paths is the opposite of that for equal times, and so may be wrong. In r²SCAN its bands' parts of the mean Hall coefficient for equal paths nearly cancel, so unequal scattering could change even its sign. In PBEsol the Hall tensor's terms change sharply with energy, which our row of energies may not resolve, so at 295 K it may be 10% off or more.", "r²SCAN": 0.937, "PBEsol": 0.452, "LAK": 1.18, "HSE06": 2.51, "r²SCAN with spin–orbit coupling": 0.924}, {"member": "Ti2Pd (I4/mmm)", "note": "In HSE06 the program warned of a possible lower state, with a gap or unpaired spins, though true metals can get that warning too. None was searched for. In r²SCAN its bands' parts of the mean Hall coefficient for equal paths nearly cancel, so unequal scattering could change even its sign.", "r²SCAN": 0.316, "PBEsol": 0.205, "LAK": 0.385, "HSE06": 0.57, "r²SCAN with spin–orbit coupling": 0.326}], "agreement": {"margin": 0.05, "all methods": {"on_each_member's_sign": {"agree": 4, "disagree": 1}, "on_each_pair's_order": {"agree": 8, "disagree": 2}}, "PBEsol against r²SCAN": {"on_each_member's_sign": {"agree": 5, "disagree": 0}, "on_each_pair's_order": {"agree": 9, "disagree": 1}, "mean_difference": -0.583, "mean_absolute_difference_as_percent_of_the_mean_size": 16.8, "mean_absolute_difference_in_changes_between_members_as_percent_of_their_mean_size": 12.3}, "LAK against r²SCAN": {"on_each_member's_sign": {"agree": 5, "disagree": 0}, "on_each_pair's_order": {"agree": 9, "disagree": 1}, "mean_difference": 0.264, "mean_absolute_difference_as_percent_of_the_mean_size": 11.9, "mean_absolute_difference_in_changes_between_members_as_percent_of_their_mean_size": 11.5}, "HSE06 against r²SCAN": {"on_each_member's_sign": {"agree": 4, "disagree": 1}, "on_each_pair's_order": {"agree": 9, "disagree": 1}, "mean_difference": 0.273, "mean_absolute_difference_as_percent_of_the_mean_size": 33.0, "mean_absolute_difference_in_changes_between_members_as_percent_of_their_mean_size": 28.0}, "r²SCAN with spin–orbit coupling against r²SCAN": {"on_each_member's_sign": {"agree": 5, "disagree": 0}, "on_each_pair's_order": {"agree": 10, "disagree": 0}, "mean_difference": 0.0276, "mean_absolute_difference_as_percent_of_the_mean_size": 2.5, "mean_absolute_difference_in_changes_between_members_as_percent_of_their_mean_size": 2.4}}}, {"quantity": "the mean weak-field Hall coefficient at 295 K, for equal relaxation times, in 1e-10 m³/C", "methods_and_checks": ["Plane-wave PAW DFT, on perfect crystals at zero pressure, some of which may really be disordered, or stable only at another pressure or temperature. The main method is r²SCAN. Every method takes the main one's 0 K lattice. The transport is semiclassical, and the scattering isn't calculated: all states are assumed to have equal times. The mean is a third of the Hall tensor's trace, and is negative for electrons. Our Hall coefficients missed their lab check, which was fixed beforehand for equal paths. In 15 nonmagnetic compounds at room temperature, two of them silicides and none an aluminide, the main method's differed from the measured ones by a median 59%, with one sign wrong, and 5 of 14 elements' signs were wrong too. For equal times the compounds' differed by 57%, with no sign wrong. With the phonons' own scattering they differed by 39%, with no sign wrong, in the 14 that gave a value. Most of the measurements are of films or were read off figures, and three doubtful ones were left out. Other studies of three of our worst misses, which we looked for only afterwards, differ from those used by up to tenfold and lie nearer to ours, so these figures may overstate our errors up to twofold."], "members": [{"member": "TiPd3 (P6_3/mmc)", "r²SCAN": 29.8, "PBEsol": 35.2, "LAK": 25.0, "HSE06": 26.3, "r²SCAN with spin–orbit coupling": 30.3}, {"member": "TiPd3 (Pm-3m)", "note": "The mean Hall coefficient's sign depends on the scattering: r²SCAN's for equal paths is the opposite of that for equal times and the phonons' own scattering in r²SCAN, PBEsol and RPBE, and so may be wrong.", "r²SCAN": 15.9, "PBEsol": 14.6, "LAK": 16.4, "HSE06": 14.4, "r²SCAN with spin–orbit coupling": 15.7}, {"member": "Ti3Pd5 (P4/mmm)", "note": "In HSE06 the program warned of a possible lower state, with a gap or unpaired spins, though true metals can get that warning too. None was searched for. Its lattice has imaginary harmonic phonons at 295 K in r²SCAN, of up to 5.5i meV. Whether the real crystal keeps this structure wasn't calculated. In r²SCAN the program warned that its phonons hadn't converged with their meshes. The mean Hall coefficient's sign depends on the scattering: r²SCAN's for equal paths is the opposite of that for equal times, and so may be wrong. In r²SCAN its bands' parts of the mean Hall coefficient for equal paths nearly cancel, so unequal scattering could change even its sign. In r²SCAN its ρλ differs 2.7-fold between directions, so a polycrystal's Hall coefficient can lie far from this mean.", "r²SCAN": -2.16, "PBEsol": -1.75, "LAK": -2.5, "HSE06": -2.36, "r²SCAN with spin–orbit coupling": -2.11}, {"member": "Ti2Pd3 (Cmcm)", "note": "In HSE06 the program warned of a possible lower state, with a gap or unpaired spins, though true metals can get that warning too. None was searched for. The mean Hall coefficient's sign depends on the scattering: r²SCAN's for equal paths is the opposite of that for equal times, and so may be wrong. In r²SCAN its bands' parts of the mean Hall coefficient for equal paths nearly cancel, so unequal scattering could change even its sign. In PBEsol the Hall tensor's terms change sharply with energy, which our row of energies may not resolve, so at 295 K it may be 10% off or more.", "r²SCAN": -2.01, "PBEsol": -1.89, "LAK": -2.36, "HSE06": -1.2, "r²SCAN with spin–orbit coupling": -1.96}, {"member": "Ti2Pd (I4/mmm)", "note": "In HSE06 the program warned of a possible lower state, with a gap or unpaired spins, though true metals can get that warning too. None was searched for. In r²SCAN its bands' parts of the mean Hall coefficient for equal paths nearly cancel, so unequal scattering could change even its sign.", "r²SCAN": 0.212, "PBEsol": 0.053, "LAK": 0.35, "HSE06": 0.517, "r²SCAN with spin–orbit coupling": 0.232}], "agreement": {"margin": 0.05, "all methods": {"on_each_member's_sign": {"agree": 5, "disagree": 0}, "on_each_pair's_order": {"agree": 9, "disagree": 1}}, "PBEsol against r²SCAN": {"on_each_member's_sign": {"agree": 5, "disagree": 0}, "on_each_pair's_order": {"agree": 9, "disagree": 1}, "mean_difference": 0.894, "mean_absolute_difference_as_percent_of_the_mean_size": 14.8, "mean_absolute_difference_in_changes_between_members_as_percent_of_their_mean_size": 17.1}, "LAK against r²SCAN": {"on_each_member's_sign": {"agree": 5, "disagree": 0}, "on_each_pair's_order": {"agree": 10, "disagree": 0}, "mean_difference": -0.97, "mean_absolute_difference_as_percent_of_the_mean_size": 12.2, "mean_absolute_difference_in_changes_between_members_as_percent_of_their_mean_size": 13.6}, "HSE06 against r²SCAN": {"on_each_member's_sign": {"agree": 5, "disagree": 0}, "on_each_pair's_order": {"agree": 10, "disagree": 0}, "mean_difference": -0.817, "mean_absolute_difference_as_percent_of_the_mean_size": 12.6, "mean_absolute_difference_in_changes_between_members_as_percent_of_their_mean_size": 12.7}, "r²SCAN with spin–orbit coupling against r²SCAN": {"on_each_member's_sign": {"agree": 5, "disagree": 0}, "on_each_pair's_order": {"agree": 10, "disagree": 0}, "mean_difference": 0.084, "mean_absolute_difference_as_percent_of_the_mean_size": 1.6, "mean_absolute_difference_in_changes_between_members_as_percent_of_their_mean_size": 1.7}}}, {"quantity": "the transverse magnetoresistance at 295 K, in 10 T and for a path of 10 nm, in %", "methods_and_checks": ["Plane-wave PAW DFT, on perfect crystals at zero pressure, some of which may really be disordered, or stable only at another pressure or temperature. The main method is r²SCAN. Every method takes the main one's 0 K lattice. The transport is semiclassical, and the scattering isn't calculated: all states are assumed to have equal paths. It's a mean over three axes at right angles, and has no lab check."], "members": [{"member": "TiPd3 (P6_3/mmc)", "r²SCAN": 0.72, "PBEsol": 0.86, "LAK": 0.65, "HSE06": 0.58, "r²SCAN with spin–orbit coupling": 0.75}, {"member": "TiPd3 (Pm-3m)", "r²SCAN": 0.73, "PBEsol": 0.74, "LAK": 0.66, "HSE06": 0.68, "r²SCAN with spin–orbit coupling": 0.63}, {"member": "Ti3Pd5 (P4/mmm)", "note": "In HSE06 the program warned of a possible lower state, with a gap or unpaired spins, though true metals can get that warning too. None was searched for. Its lattice has imaginary harmonic phonons at 295 K in r²SCAN, of up to 5.5i meV. Whether the real crystal keeps this structure wasn't calculated. In r²SCAN the program warned that its phonons hadn't converged with their meshes.", "r²SCAN": 2.2, "PBEsol": 2.2, "LAK": 2.1, "HSE06": 2.4, "r²SCAN with spin–orbit coupling": 2.1}, {"member": "Ti2Pd3 (Cmcm)", "note": "In HSE06 the program warned of a possible lower state, with a gap or unpaired spins, though true metals can get that warning too. None was searched for.", "r²SCAN": 3.3, "PBEsol": 3.1, "LAK": 3.3, "HSE06": 3.3, "r²SCAN with spin–orbit coupling": 3.5}, {"member": "Ti2Pd (I4/mmm)", "note": "In HSE06 the program warned of a possible lower state, with a gap or unpaired spins, though true metals can get that warning too. None was searched for.", "r²SCAN": 0.5, "PBEsol": 0.51, "LAK": 0.52, "HSE06": 0.55, "r²SCAN with spin–orbit coupling": 0.48}], "agreement": {"margin": 0.01, "all methods": {"on_each_member's_sign": {"agree": 5, "disagree": 0}, "on_each_pair's_order": {"agree": 9, "disagree": 1}}, "PBEsol against r²SCAN": {"on_each_member's_sign": {"agree": 5, "disagree": 0}, "on_each_pair's_order": {"agree": 9, "disagree": 0, "too_close_to_tell": 1}, "mean_difference": -0.008, "mean_absolute_difference_as_percent_of_the_mean_size": 4.8, "mean_absolute_difference_in_changes_between_members_as_percent_of_their_mean_size": 9.7}, "LAK against r²SCAN": {"on_each_member's_sign": {"agree": 5, "disagree": 0}, "on_each_pair's_order": {"agree": 9, "disagree": 0, "too_close_to_tell": 1}, "mean_difference": -0.044, "mean_absolute_difference_as_percent_of_the_mean_size": 3.5, "mean_absolute_difference_in_changes_between_members_as_percent_of_their_mean_size": 4.4}, "HSE06 against r²SCAN": {"on_each_member's_sign": {"agree": 5, "disagree": 0}, "on_each_pair's_order": {"agree": 9, "disagree": 0, "too_close_to_tell": 1}, "mean_difference": 0.012, "mean_absolute_difference_as_percent_of_the_mean_size": 5.9, "mean_absolute_difference_in_changes_between_members_as_percent_of_their_mean_size": 11.0}, "r²SCAN with spin–orbit coupling against r²SCAN": {"on_each_member's_sign": {"agree": 5, "disagree": 0}, "on_each_pair's_order": {"agree": 9, "disagree": 0, "too_close_to_tell": 1}, "mean_difference": 0.002, "mean_absolute_difference_as_percent_of_the_mean_size": 6.0, "mean_absolute_difference_in_changes_between_members_as_percent_of_their_mean_size": 10.3}}}, {"quantity": "the mean weak-field Hall coefficient at 295 K, for the phonons' own scattering, in 1e-10 m³/C", "methods_and_checks": ["Plane-wave PAW DFT, on perfect crystals at zero pressure, some of which may really be disordered, or stable only at another pressure or temperature. The main method is r²SCAN. The linearised Boltzmann equation was solved at 295 K, at each functional's own 0 K lattice and without spin–orbit coupling, with harmonic phonons and their couplings from density-functional perturbation theory. It leaves out thermal expansion, anharmonicity, defects and all other scattering. The mean is a third of the Hall tensor's trace, and is negative for electrons. Our Hall coefficients missed their lab check, which was fixed beforehand for equal paths. In 15 nonmagnetic compounds at room temperature, two of them silicides and none an aluminide, the main method's differed from the measured ones by a median 59%, with one sign wrong, and 5 of 14 elements' signs were wrong too. For equal times the compounds' differed by 57%, with no sign wrong. With the phonons' own scattering they differed by 39%, with no sign wrong, in the 14 that gave a value. Most of the measurements are of films or were read off figures, and three doubtful ones were left out. Other studies of three of our worst misses, which we looked for only afterwards, differ from those used by up to tenfold and lie nearer to ours, so these figures may overstate our errors up to twofold."], "members": [{"member": "TiPd3 (Pm-3m)", "note": "In r²SCAN the resistivity hadn't converged with the scattering's mesh.", "r²SCAN": 16.0, "PBEsol": 16.3, "RPBE": 16.7}, {"member": "Ti3Pd5 (P4/mmm)", "note": "In HSE06 the program warned of a possible lower state, with a gap or unpaired spins, though true metals can get that warning too. None was searched for. Its lattice has imaginary harmonic phonons at 295 K in r²SCAN, of up to 5.5i meV. Whether the real crystal keeps this structure wasn't calculated. In r²SCAN the program warned that its phonons hadn't converged with their meshes. In r²SCAN its ρλ differs 2.7-fold between directions, so a polycrystal's Hall coefficient can lie far from this mean. There's no value in r²SCAN."}, {"member": "Ti2Pd (I4/mmm)", "note": "In HSE06 the program warned of a possible lower state, with a gap or unpaired spins, though true metals can get that warning too. None was searched for.", "r²SCAN": 0.404, "PBEsol": 0.307, "RPBE": 0.267}], "agreement": {"margin": 0.05, "all methods": {"on_each_member's_sign": {"agree": 2, "disagree": 0}, "on_each_pair's_order": {"agree": 1, "disagree": 0}}, "PBEsol against r²SCAN": {"on_each_member's_sign": {"agree": 2, "disagree": 0}, "on_each_pair's_order": {"agree": 1, "disagree": 0}, "mean_difference": 0.102, "mean_absolute_difference_as_percent_of_the_mean_size": 2.4, "mean_absolute_difference_in_changes_between_members_as_percent_of_their_mean_size": 2.5}, "RPBE against r²SCAN": {"on_each_member's_sign": {"agree": 2, "disagree": 0}, "on_each_pair's_order": {"agree": 1, "disagree": 0}, "mean_difference": 0.281, "mean_absolute_difference_as_percent_of_the_mean_size": 5.1, "mean_absolute_difference_in_changes_between_members_as_percent_of_their_mean_size": 5.4}}}]}